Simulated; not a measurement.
{"formula": "Zr9W4B", "space_group": "P6_3/mmc", "property": "relaxed structure and formation energy", "method": {"name": "r²SCAN", "program": "dft", "known_error": "On alloys and other crystals with few anions or none in our tests, it missed measured formation enthalpies by 0.05 eV per atom and volumes by 1.5% on average. Its competing phases and elements may have used one too. Put on one zero, their energies agreed within 0.13 meV per atom in nine of ten, but about one magnetic run in fifty ended in another state."}, "notes": ["A learned potential took the relaxation's first steps, and DFT finished it. No distortion of lower symmetry was looked for, except any that an order of spins or orbitals brings, so the crystal may be unstable against one.", "The values with spin–orbit coupling rest on a further run, with no atom moved. All the others leave it out.", "The hull is built from a list of measured and predicted phases of these elements, in the same method. Most of those were relaxed by a learned potential and then loosely by DFT, which in a few left the potential's cell as it was.", "In our tests the cohesive energies of 22 transition metals missed by 0.4 eV per atom on average, and a compound carries its elements' errors in proportion.", "The states at the Fermi level are averaged over about 0.1 eV.", "A label such as Zr1 counts that element's sites, in the structure's order.", "The formation energy is relative to ω-Zr (lower in r²SCAN than its usual form), bcc W and α-rhombohedral B.", "Our list of phases has no other structure of this formula, so none was compared."], "values": {"formation_energy_eV_per_atom": -0.114, "energy_above_hull_meV_per_atom": 58, "cohesive_energy_eV_per_atom": 6.49, "band_gap_eV": 0.0, "states_at_fermi_level_per_eV_per_atom": 0.71, "unenhanced_sommerfeld_coefficient_mJ_per_K2_per_mol_of_atoms": 1.68, "density_g_per_cm3": 9.33, "volume_Å3_per_atom": 19.93, "magnetic_order": "none", "formation_energy_with_spin_orbit_eV_per_atom": -0.109, "band_gap_with_spin_orbit_eV": 0.0, "states_at_fermi_level_with_spin_orbit_per_eV_per_atom": 0.69, "dimensions_of_bonding": 3, "is_polar": false, "nearest_neighbours_Å": {"Zr–B": 2.57, "W–W": 2.7, "Zr–W": 2.92}, "neighbours": {"Zr1": "2 W at 2.92 Å, 1 B at 3.09 Å and 10 Zr (4 at 3.18, 4 at 3.27 and 2 at 3.29 Å)", "Zr2": "1 B at 2.57 Å, 4 W (1 at 2.99, 1 at 3.07 and 2 at 3.11 Å) and 9 Zr at 3.18 to 3.40 Å", "W1": "6 W at 2.70 Å and 6 Zr at 3.07 Å [icosahedron]", "W2": "4 W (2 at 2.70 and 2 at 2.83 Å) and 8 Zr (2 at 2.92, 2 at 2.99 and 4 at 3.11 Å) [icosahedron]", "B": "9 Zr (6 at 2.57 and 3 at 3.09 Å)"}, "lowest_mixture_of_other_formulas": [{"formula": "Zr", "share_of_atoms": 0.464}, {"formula": "ZrW2", "space_group": "Fd-3m", "share_of_atoms": 0.429, "formation_energy_eV_per_atom": -0.135, "structure_is_from": "the Materials Project"}, {"formula": "ZrB2", "space_group": "P6/mmm", "share_of_atoms": 0.107, "formation_energy_eV_per_atom": -1.063, "structure_is_from": "the Materials Project"}], "energy_above_that_mixture_meV_per_atom": 58}, "structure": {"cell": {"a": 8.649, "c": 8.613}, "sites": [["Zr", "6h", 0.5397, 0.0794, 0.25], ["Zr", "12k", 0.2024, 0.4048, 0.0565], ["W", "2a", 0, 0, 0], ["W", "6h", 0.8908, 0.7816, 0.25], ["B", "2c", "1/3", "2/3", 0.25]], "relaxed_in": "r²SCAN", "before_relaxation": {"source": "a calculated one from the Materials Project", "space_group": "P6_3/mmc", "cell": {"a": 8.663, "c": 8.663}, "sites": [["Zr", "6h", 0.5378, 0.0756, 0.25], ["Zr", "12k", 0.2029, 0.4058, 0.055], ["W", "2a", 0, 0, 0], ["W", "6h", 0.8906, 0.7812, 0.25], ["B", "2c", "1/3", "2/3", 0.25]]}}, "notes_on_the_results": {"notes": ["The relaxed crystal is itself among the listed phases, one from the Materials Project, and the Materials Project or the COD lists a sample in its space group.", "No lower state came from starting with parallel spins."]}, "run_times": {"relaxation_and_ground_state": ["r²SCAN single point, 2 runs (28 atoms): 20 s (4×4×4 k-mesh, light settings) and 39 s (3×3×3 k-mesh, spin-polarised) on 4 vCPUs (AMD EPYC).", "r²SCAN single point, 3 runs (28 atoms): from 16 s (4×4×4 k-mesh, spin-polarised, light settings) to 27 s (6×6×6 k-mesh) on 16 vCPUs (AMD EPYC), summing to 61 s.", "r²SCAN relaxation (28 atoms, 5×5×5 k-mesh, 5 steps): 23 s on 16 vCPUs (AMD EPYC).", "r²SCAN single point with band energies (28 atoms, 5×5×5 k-mesh, bands at 58 k-points): 49 s on 16 vCPUs (AMD EPYC).", "r²SCAN single point with density of states (28 atoms, 4×4×4 k-mesh, 8×8×8 k-mesh for the density of states): 20 s on 16 vCPUs (AMD EPYC).", "r²SCAN+SOC single point with density of states (28 atoms, 4×4×4 k-mesh, 8×8×8 k-mesh for the density of states): 84 s on 16 vCPUs (AMD EPYC).", "Together these used 67 vCPU-minutes."]}}